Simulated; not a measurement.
{"formula": "CaCu2Zn", "space_group": "P6_3/mmc", "property": "plasma frequency and Fermi velocity", "method": {"name": "r²SCAN", "program": "The DFT code and BoltzTraP2 26.3.1", "known_error": "In our tests on 28 metals, its plasma frequencies missed the measured ones by 13% in the median and were mostly too high, most of all in the magnets Fe and FeSn, at 1.7 and 2.6 times the measured."}, "notes": ["BoltzTraP2 interpolated the bands from 768 irreducible k-points. The sums over the Fermi surface are at 300 K, without spin–orbit coupling. The plasma frequency is Drude's, unscreened. All electrons are taken to have one mean free path λ, which isn't calculated. Correlations that make electrons heavier are left out."], "values": {"plasma_frequency_eV": 6.51, "rms_fermi_velocity_1e5_m_per_s": 8.57, "resistivity_times_mean_free_path_1e-16_ohm_m2": 10.6, "lowest_plasma_frequency_eV": 4.32, "highest_plasma_frequency_eV": 7.36, "resistivity_times_mean_free_path_along_best_axis_1e-16_ohm_m2": 8.6, "resistivity_times_mean_free_path_along_worst_axis_1e-16_ohm_m2": 20.3}, "structure": {"cell": {"a": 4.195, "c": 9.81}, "sites": [["Ca", "2c", "1/3", "2/3", 0.25], ["Cu", "4f", "1/3", "2/3", 0.5402], ["Zn", "2a", 0, 0, 0]], "relaxed_in": "r²SCAN", "starting_structure": "a calculated one from the Alexandria database"}, "ground_state": {"method": "r²SCAN", "program": "dft", "energy_above_hull_meV_per_atom": 15, "magnetic_order": "none"}, "notes_on_the_results": {"notes": ["The plasma frequency is 7.36 eV in the ab plane and 4.32 along c, with a root mean square of 6.51. On their own k-mesh, these sums have 0.41 states per eV and atom at the Fermi level.", "The resistivity times λ is 8.60 × 10⁻¹⁶ Ω m² in the ab plane and 20.3 along c, with a harmonic mean of 10.6."]}, "run_times": {"this_property": ["r²SCAN single point with band energies, 2 runs (8 atoms, 400 k-points): 15 s (bands at 48 k-points) and 22 s (bands at 120 k-points) on 4 vCPUs (Intel Xeon).", "r²SCAN single point with band energies, 5 runs (8 atoms, 400 k-points): from 7 s (bands at 320 k-points) to 15 s (bands at 768 k-points) on 16 vCPUs (AMD EPYC), summing to 52 s.", "BoltzTraP2, band interpolation and Boltzmann transport, 4 runs (8 atoms): from 18 s (5 bands, 48 irreducible k-points) to 26 s (7 bands, 768 irreducible k-points) on 4 vCPUs (AMD EPYC), summing to 91 s.", "Together these used 22 vCPU-minutes."]}}